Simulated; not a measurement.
{"material": "amorphous Ge₂₀Ag₁₉Te₆₁", "nominal_atomic_percent": {"Ag": 19.0, "Ge": 20.0, "Te": 61.0}, "how_its_cells_were_made": "The learned potential PET-MAD-S 1.6 cooled 6 melts of about 100 atoms (starting temperature 900 to 1000 K) at 7.1 to 8 K/ps, under 1 GPa and with its pressure corrected to DFT's, to 45% of their starting temperature, and then to 300 K in a few ps. VASP, in r²SCAN+rVV10 without spin, then relaxed each glass's atoms and volume at 0 K. The melts were cooled under a load, which was chosen to bring six trial glasses near their measured densities. So fast a quench leaves more disorder than a real glass has, and the composition may really crystallise or unmix.", "cell": "Number 6 of 6. One cell's values scatter about the glass's.", "atoms_in_the_cell": {"Ag": 20, "Ge": 20, "Te": 62}, "structure": {"method": "A learned potential's quench, last relaxed in r²SCAN+rVV10 by our DFT code.", "cubic_cell_side_angstrom": 14.426, "positions_angstrom": {"Ag": [[9.68, 13.59, 5.97], [8.72, 1.24, 13.9], [10.7, 1.52, 7.29], [9.9, 10.48, 9.84], [12.52, 14.4, 5.57], [1.77, 2.49, 1.21], [8.46, 7.65, 12.5], [13.95, 4.9, 7.59], [3.47, 8.21, 9.42], [4.35, 12.5, 1.39], [5.85, 0.34, 0.33], [3.38, 14.09, 6.0], [11.39, 11.83, 12.09], [14.14, 3.43, 13.92], [8.21, 6.88, 9.74], [13.37, 0.97, 10.2], [7.37, 12.35, 7.01], [13.57, 1.91, 7.38], [1.39, 11.66, 8.75], [14.36, 8.28, 3.28]], "Ge": [[7.58, 3.5, 13.02], [8.84, 5.17, 3.81], [7.48, 11.64, 13.13], [13.05, 4.31, 3.09], [8.62, 9.21, 5.64], [4.36, 4.94, 12.4], [5.02, 4.16, 8.72], [3.6, 5.23, 2.36], [7.28, 2.43, 5.44], [12.72, 14.29, 0.54], [12.02, 7.33, 2.0], [0.95, 11.43, 4.81], [8.32, 11.86, 2.34], [5.97, 6.47, 6.13], [1.07, 5.65, 11.17], [3.73, 12.79, 12.12], [2.61, 10.68, 0.42], [8.7, 3.07, 9.77], [10.29, 1.59, 2.97], [12.38, 9.96, 9.19]], "Te": [[14.07, 0.98, 12.82], [6.08, 6.72, 3.56], [6.35, 10.49, 0.78], [5.71, 11.88, 9.17], [4.52, 2.22, 5.49], [10.18, 1.56, 11.51], [13.07, 5.36, 12.25], [1.88, 3.19, 10.67], [10.44, 9.51, 1.69], [11.15, 7.5, 9.73], [9.97, 5.55, 1.26], [10.03, 10.9, 7.0], [3.78, 2.09, 13.67], [2.33, 13.94, 10.17], [1.61, 2.96, 7.92], [1.34, 9.17, 6.09], [9.6, 12.89, 14.08], [9.33, 5.04, 11.73], [10.84, 13.54, 3.5], [7.03, 8.41, 7.58], [14.16, 12.15, 11.9], [4.38, 9.25, 3.68], [10.33, 7.22, 4.92], [7.42, 4.56, 7.23], [2.37, 4.75, 4.85], [8.24, 7.86, 0.83], [11.94, 3.37, 9.18], [2.41, 8.35, 1.82], [7.81, 1.97, 2.09], [13.2, 7.72, 13.79], [10.01, 13.44, 10.22], [12.93, 9.66, 6.62], [7.91, 0.74, 7.45], [13.44, 10.88, 3.16], [6.56, 13.94, 2.95], [3.64, 10.37, 7.76], [10.61, 3.31, 4.95], [3.43, 10.16, 12.3], [2.64, 14.0, 14.25], [0.62, 13.38, 6.52], [3.5, 6.29, 6.95], [0.4, 0.33, 2.34], [0.82, 7.03, 9.02], [4.25, 2.51, 2.68], [3.37, 12.15, 3.99], [7.58, 9.9, 11.15], [6.27, 13.76, 12.19], [6.17, 2.63, 10.86], [14.23, 6.0, 4.95], [11.23, 5.68, 7.41], [6.86, 10.98, 4.63], [2.5, 6.78, 13.05], [14.35, 11.36, 0.22], [0.71, 5.04, 1.45], [11.06, 8.99, 12.41], [5.35, 6.39, 10.27], [6.14, 5.29, 14.41], [0.27, 9.71, 10.53], [4.56, 14.38, 8.53], [12.24, 13.59, 8.4], [14.11, 2.07, 4.37], [11.57, 2.36, 0.8]]}}, "density": {"method": "The volume that VASP's r²SCAN+rVV10 gave after the learned potential's quench.", "known_error": "It was about 4% under the measured density in 32 chalcogenide glasses and films.", "g_per_cm3": 6.37}, "thermal_conductivity": {"method": "Calculated by the harmonic theory of Allen and Feldman, in r²SCAN+rVV10 without spin, by our plane-wave PAW DFT code. That relaxed the cell's atoms again at its volume, to 0.003 eV/Å, and found its force constants by perturbation theory, at 420 eV and Γ. They were interpolated to 4×4×4 wavevectors. The long-ranged forces of the Born charges are left out in this cell, where the filled and empty levels at that k-point, which may be a defect's, lie within 0.5 eV, and the levels there are smeared by 0.05 eV. A mode's diffusivity sums its couplings to the others by the heat flux, and we gave that sum's delta function a Gaussian's standard deviation of 0.28 meV, which is four spacings of the lower half of the modes. The modes have Bose–Einstein statistics, and the structure is frozen at every temperature. Anharmonicity, the long free paths of sound waves, any electrons' heat and a film's interfaces are left out.", "known_error": "It usually reads low, and it failed its check on changes. For about 35 chalcogenide glasses and films at room temperature, it gave a median of about 0.75 of the measured value, and 0.6 to 1.15 for eight in ten. Most bulk selenides read about 0.7, as did Ge₂Sb₂Te₅, the best-measured film, while one laboratory's films and two Te-rich glasses mostly read high. It followed the changes among bulk Ge–Ga–Se glasses, but among like tellurides it did worse than assuming none. Other temperatures are unchecked, and many such glasses soften or crystallise below 600 K.", "cautions": ["Some of these results are doubtful; see the notes after them."], "at_300_k_w_per_m_k": 0.176, "along_x_y_and_z_at_300_k_w_per_m_k": [0.171, 0.174, 0.183], "by_temperature_w_per_m_k": {"100 K": 0.165, "150 K": 0.172, "200 K": 0.174, "250 K": 0.175, "300 K": 0.176, "400 K": 0.177, "500 K": 0.177, "600 K": 0.177}, "notes_on_the_results": {"cautions": ["In this cell, some interpolated modes away from Γ are imaginary, and are left out."]}}, "run_times": ["r²SCAN+rVV10 relaxation, perturbation theory and Allen–Feldman sums in our DFT code (102 atoms): 4,379 s on 16 vCPUs (AMD EPYC)."]}